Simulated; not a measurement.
{"formula": "AlNb(PO4)2(SO4)", "space_group": "Cc", "property": "phonon spectrum", "method": {"name": "harmonic phonons by finite displacements in r²SCAN", "program": "The DFT code for the forces and phonopy 4.13 for the interpolation, with our own scripts for the force constants and sums", "known_error": "In our tests of r²SCAN on insulators without moments, the highest optical frequency at Γ, without any longitudinal shift, was typically 1.3% from the measured one (91 crystals) and the entropy at 298 K 1.2% (62), with nine in ten within about 6 and 4%, but one soft polar mode was 30% too low."}, "notes": ["The force constants are from frozen waves at 6 distinct wavevectors, on a superlattice that is at least 16 Å across.", "The LO–TO splitting is from Born charges and ε∞ found by perturbation theory with r²SCAN.", "The optical frequencies at Γ are without the shift of the longitudinal modes.", "The sums over the modes are given whether or not the crystal survives to each temperature, and leave out anharmonicity and thermal expansion.", "An instability between the calculated wavevectors could be missed, as could a weak one to a uniform strain.", "The Debye temperature is that of a Debye spectrum with the same mean frequency, and can lie far from the usual one, which rests on the sound waves.", "The dispersion's lines are in the reciprocal axes of the conventional cell, and run from Γ up to the wave that doubles the primitive cell. A point with * is interpolated, which is least sure for the lowest branches, and can make a real mode imaginary. At ζ = 0 the longitudinal modes have their shift for that direction. Only the lowest and the highest modes are listed, and … stands for the rest.", "Wavevectors q are in the reciprocal axes of the conventional cell.", "The remaining notes are on the crystal's structure and ground state.", "In a wide-gap oxide of Ti, V, Nb, Ta, Mo or W, the gap in r²SCAN is typically 0 to 15% below the measured edge of absorption, by our tests."], "caution": "Some of these results are doubtful; see the notes after them.", "structure": {"cell": {"a": 14.722, "b": 8.479, "c": 8.765, "beta": 124.47}, "sites": [["Al", "4a", -0.0026, 0.2478, -0.002], ["Nb", "4a", 0.2176, 0.2592, 0.6487], ["P", "4a", 0.0933, 0.4697, 0.8117], ["P", "4a", 0.4683, 0.4089, 0.8061], ["S", "4a", 0.2544, 0.1172, 0.3186], ["O", "4a", 0.03, 0.3687, 0.8588], ["O", "4a", 0.0249, 0.424, 0.1487], ["O", "4a", 0.0722, 0.1715, 0.4751], ["O", "4a", 0.1521, 0.1809, 0.1623], ["O", "4a", 0.1691, 0.3624, 0.7813], ["O", "4a", 0.1816, 0.4327, 0.4846], ["O", "4a", 0.2637, 0.1347, 0.4945], ["O", "4a", 0.2588, 0.0573, 0.7973], ["O", "4a", 0.3463, 0.1906, 0.3277], ["O", "4a", 0.3689, 0.3286, 0.7967], ["O", "4a", 0.4701, 0.4187, 0.3423], ["O", "4a", 0.4607, 0.3735, 0.6314]], "relaxed_in": "r²SCAN", "starting_structure": "a calculated one from the Materials Project"}, "values": {"has_imaginary_modes": null, "highest_frequency_cm-1": 1359, "optical_frequencies_at_gamma_cm-1": [21, 50, 54, 106, 121, 128, 134, 138, 150, 155, 159, 168, 170, 176, 179, 182, 195, 199, 201, 212, 217, 221, 237, 238, 248, 263, 272, 273, 277, 281, 288, 292, 304, 311, 314, 334, 334, 336, 346, 347, 354, 365, 378, 389, 397, 413, 417, 423, 425, 433, 447, 453, 456, 461, 467, 468, 486, 527, 546, 578, 581, 582, 589, 593, 597, 606, 621, 621, 625, 632, 640, 659, 677, 682, 690, 846, 863, 869, 948, 983, 986, 1022, 1027, 1058, 1084, 1117, 1131, 1137, 1152, 1160, 1180, 1197, 1207, 1209, 1235, 1243, 1256, 1274, 1358], "highest_longitudinal_frequency_at_gamma_cm-1": 1359, "frequencies_at_zone_boundary_cm-1": {"q = (1/2, 1/2, 0)": [16, 30, 54, 80, 85, 92, 106, 110, 117, 121, 132, 134, 143, 152, 160, 173, 180, 188, 191, 198, 205, 214, 218, 221, 227, 232, 248, 252, 257, 259, 270, 275, 275, 290, 293, 296, 300, 311, 325, 338, 342, 355, 360, 369, 384, 389, 391, 395, 410, 422, 427, 437, 440, 443, 455, 460, 462, 467, 471, 476, 543, 564, 568, 573, 586, 588, 599, 605, 608, 614, 617, 621, 652, 655, 656, 672, 680, 684, 861, 862, 888, 976, 986, 1014, 1027, 1034, 1067, 1083, 1118, 1135, 1142, 1144, 1152, 1189, 1208, 1223, 1228, 1235, 1241, 1247, 1330, 1344], "q = (1, 0, 1/2)": [31, 31, 65, 65, 83, 83, 108, 108, 121, 121, 128, 128, 155, 155, 173, 173, 178, 178, 196, 196, 210, 210, 220, 220, 234, 234, 244, 244, 263, 263, 273, 273, 276, 276, 294, 294, 300, 300, 333, 333, 353, 353, 365, 365, 384, 384, 396, 396, 409, 409, 431, 431, 444, 444, 457, 457, 468, 468, 473, 473, 557, 557, 566, 566, 589, 589, 600, 600, 610, 610, 620, 620, 652, 652, 663, 663, 683, 683, 861, 861, 936, 936, 997, 997, 1021, 1021, 1084, 1084, 1128, 1128, 1145, 1145, 1164, 1164, 1212, 1212, 1239, 1239, 1244, 1244, 1338, 1338], "q = (1, 0, 0)": [44, 62, 77, 79, 80, 89, 103, 104, 110, 122, 123, 129, 135, 138, 140, 152, 167, 172, 180, 192, 196, 219, 228, 229, 240, 247, 250, 257, 263, 270, 272, 272, 283, 286, 302, 303, 312, 321, 329, 333, 340, 346, 347, 353, 374, 388, 399, 404, 414, 422, 430, 432, 433, 439, 453, 458, 461, 468, 469, 473, 531, 552, 580, 584, 590, 593, 597, 603, 607, 617, 621, 623, 640, 647, 666, 672, 679, 685, 846, 862, 909, 972, 999, 1002, 1016, 1024, 1076, 1080, 1119, 1120, 1144, 1148, 1172, 1174, 1197, 1217, 1237, 1238, 1247, 1255, 1322, 1345], "q = (0, 0, 1/2)": [50, 50, 81, 81, 86, 86, 108, 108, 118, 118, 135, 135, 146, 146, 162, 162, 175, 175, 204, 204, 215, 215, 216, 216, 228, 228, 249, 249, 258, 258, 272, 272, 277, 277, 298, 298, 307, 307, 329, 329, 345, 345, 361, 361, 387, 387, 404, 404, 412, 412, 426, 426, 443, 443, 458, 458, 463, 463, 484, 484, 557, 557, 568, 568, 586, 586, 603, 603, 612, 612, 614, 614, 659, 659, 663, 663, 682, 682, 862, 862, 929, 929, 1010, 1010, 1022, 1022, 1076, 1076, 1130, 1130, 1142, 1142, 1158, 1158, 1217, 1217, 1236, 1236, 1247, 1247, 1338, 1338], "q = (1/2, 1/2, 1/2)": [55, 64, 74, 82, 89, 92, 97, 104, 109, 114, 122, 130, 136, 143, 146, 158, 166, 170, 178, 192, 203, 205, 222, 224, 237, 245, 251, 259, 263, 270, 275, 280, 290, 295, 298, 303, 308, 321, 328, 334, 341, 346, 353, 357, 374, 376, 393, 404, 411, 416, 425, 427, 433, 436, 458, 461, 463, 469, 473, 481, 540, 548, 578, 583, 589, 591, 593, 602, 607, 620, 620, 624, 637, 652, 666, 668, 681, 684, 846, 867, 898, 947, 998, 1017, 1025, 1029, 1073, 1080, 1121, 1130, 1139, 1143, 1162, 1164, 1204, 1230, 1234, 1243, 1250, 1256, 1321, 1342]}, "dispersion_cm-1": {"(ζ, 0, 0)": {"ζ = 0": [0, 0, 0, 21, 50, 54, 106, 121, 128, 134, 139, 150, 155, 159, 168, 170, 179, "…", 1235, 1243, 1274, 1307, 1358], "ζ = 1/2*": [39, 48, 57, 63, 70, 88, 106, 107, 125, 126, 133, 134, 142, 147, 150, "…", 1236, 1244, 1260, 1316, 1352], "ζ = 1": [44, 62, 77, 79, 80, 89, 103, 104, 110, 122, 123, 129, 135, 138, 140, "…", 1238, 1247, 1255, 1322, 1345]}, "(0, ζ, 0)": {"ζ = 0": [0, 0, 0, 21, 50, 54, 106, 121, 128, 134, 139, 150, 155, 159, 168, 170, 176, "…", 1235, 1256, 1274, 1300, 1359], "ζ = 1/2*": [38, 45, 64, 72, 79, 86, 94, 104, 112, 120, 133, 141, 143, 151, 161, "…", 1234, 1247, 1256, 1324, 1346], "ζ = 1": [44, 62, 77, 79, 80, 89, 103, 104, 110, 122, 123, 129, 135, 138, 140, "…", 1238, 1247, 1255, 1322, 1345]}, "(0, 0, ζ)": {"ζ = 0": [0, 0, 0, 21, 50, 54, 106, 121, 128, 134, 139, 151, 155, 160, 170, 170, 177, "…", 1243, 1249, 1274, 1306, 1358], "ζ = 1/4*": [36, 38, 49, 51, 69, 77, 99, 110, 126, 135, 136, 147, 147, 154, 164, "…", 1239, 1245, 1264, 1318, 1353], "ζ = 1/2": [50, 50, 81, 81, 86, 86, 108, 108, 118, 118, 135, 135, 146, 146, 162, 162, 175, 175, 204, 204, 215, 215, 216, 216, 228, 228, 249, 249, 258, 258, "…", 1158, 1158, 1217, 1217, 1236, 1236, 1247, 1247, 1338, 1338]}}, "density_of_states": {"bin_width_cm-1": 100, "percent_of_modes": [7, 13, 15, 12, 13, 7, 10, 0, 2, 2, 5, 6, 6, 2]}, "mean_frequency_cm-1": 529, "mean_frequency_by_element_cm-1": {"Al": 396, "Nb": 281, "P": 654, "S": 710, "O": 525}, "debye_temperature_of_the_mean_frequency_K": 1014, "widest_gap_cm-1": 156, "branch_groups": [{"branches": 60, "range_cm-1": [0, 503], "kinetic_energy_percent": {"O": 74}}, {"branches": 18, "range_cm-1": [527, 690], "kinetic_energy_percent": {"O": 55, "P": 26}}, {"branches": 2, "range_cm-1": [846, 869], "kinetic_energy_percent": {"O": 76, "P": 24}}, {"branches": 6, "range_cm-1": [884, 1051], "kinetic_energy_percent": {"O": 75, "P": 15}}, {"branches": 2, "range_cm-1": [1058, 1092], "kinetic_energy_percent": {"O": 85, "S": 11}}, {"branches": 12, "range_cm-1": [1116, 1274], "kinetic_energy_percent": {"O": 73, "P": 16, "S": 11}}, {"branches": 2, "range_cm-1": [1300, 1359], "kinetic_energy_percent": {"O": 62, "P": 23, "S": 15}}], "zero_point_energy_meV_per_atom": 98.3, "vibrational_free_energy_meV_per_atom": {"50 K": 98, "100 K": 97, "200 K": 90, "298 K": 77, "600 K": 7, "1000 K": -136}, "vibrational_entropy_J_per_K_mol_atoms": {"50 K": 1.2, "100 K": 3.9, "200 K": 10.0, "298 K": 15.4, "600 K": 28.4, "1000 K": 39.8}, "isochoric_heat_capacity_J_per_K_mol_atoms": {"50 K": 2.3, "100 K": 5.9, "200 K": 11.8, "298 K": 15.6, "600 K": 21.1, "1000 K": 23.3}, "isochoric_specific_heat_at_298_K_J_per_g_K": 0.653, "mean_on_site_force_constant_N_per_m": {"Al": 290, "Nb": 611, "P": 1034, "S": 1286, "O": 389}, "rms_displacement_along_one_axis_at_298_K_Å": null, "rms_displacement_along_one_axis_at_0_K_Å": null, "rms_displacement_by_axis_at_298_K_Å": null}, "ground_state": {"method": "r²SCAN", "program": "dft", "energy_above_hull_meV_per_atom": 20, "magnetic_order": "none"}, "notes_on_the_results": {"notes": ["The mode of 16 cm⁻¹ at q = (1/2, 1/2, 0) is within the calculation's noise of zero, and so might be imaginary.", "The zone's boundary is listed only where a wave doubles the cell. The softest mode there has 79% of its kinetic energy on O. O moves furthest.", "A mode at Γ or on the zone's boundary is too soft, beside the calculation's noise, to be sure of its frequency or that it's real, so the displacements are unsettled and may be far off, and the sums at 50 to 200 K are less sure than the rest."]}, "run_times": {"this_property": ["r²SCAN single point, 460 runs: from 10 s (34 atoms, 48 k-points) to 2.2 min (68 atoms, 24 k-points) on 16 vCPUs, summing to 5.4 h.", "r²SCAN DFPT permittivity and Born charges with their ground state (34 atoms, 3×3×3 k-mesh, further k-points of its own for the field's response): 23 s on 16 vCPUs (AMD EPYC).", "phonopy, phonon spectrum and thermal properties from given force constants (34 atoms): 57 s on 4 vCPUs (Intel Xeon).", "phonopy, phonon density of states from given force constants (34 atoms): 23 s on 4 vCPUs (Intel Xeon).", "phonopy, phonon dispersion from given force constants (34 atoms): 3 s on 4 vCPUs (Intel Xeon).", "Together these used 87 vCPU-hours."]}}